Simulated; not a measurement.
{"film": "amorphous InGaZnO₄ (cooled at 270 K/ps)", "defect": "one added H", "method": "Plane-wave PAW DFT in VASP 6.6.1, with the potentials In_d, Ga_d_GW, Zn, O and H, at 450 eV, in a periodic amorphous cell of about 72 metal atoms, made self-consistent at the one k-point (¼, ¼, ¼). Each run begins with a rough one in PBEsol, which in a charged cell gives a BRMIX warning, as it starts from neutral atoms. Every run is a single point at a structure that r²SCAN relaxed in our DFT code, in a cell that a learned potential had quenched. A defect's structure is a minimum from a search about one site. It needn't be the lowest there, nor its charge the stable one. The cell has one defect for about 100 O, and a uniform background cancels any charge. Its O are matched to the perfect film's by the least movement, which also names any vacant site, and a distance from the defect is from the nearest of that site and its H. r²SCAN and LAK are meta-GGAs, and HSE06 is a screened hybrid. A shift is a core electron's binding energy, as XPS sees it, less its element's mean in the perfect cell. An initial-state shift has no hole, and is that of the depth of r²SCAN's 1s level, for the metals too. A shift with the hole comes from the cost in total energy of taking an electron from one atom's O 1s, In 3d, Ga 2p or Zn 2p shell and out of the cell, while the valence electrons relax, without spin, and the atoms and the other core electrons are held. That cost less the 1s level's depth is set against its mean over eight O, or two atoms of that metal, drawn at random from the perfect cell, and the difference is added to the initial-state shift. A defect's cell is aligned with the perfect one on the levels of the half of the atoms that lie furthest from the defect. The atoms described are any hydroxyl's O, the nearest metal to any H on metal and, where electrons are trapped, the nearby metal or pair of metals whose spheres gain most s electrons in r²SCAN. Beside an H, those must also match the metals that hold the electrons in our DFT code. If that leaves no O or no metal, the most changed one is added, which is that within 4 Å whose 1s level the defect moves most, up or down. In, Ga and Zn count as bonded to O within 2.65, 2.35 and 2.5 Å, and to H within 2.45, 2.2 and 2.25, and H to O within 1.3.", "film's_making": "The film is modelled by 8 cubic, periodic and stoichiometric cells of 168 atoms, with no surface and no hydrogen of their own. A learned potential cooled each from a melt, at 270 K/ps from 1,900 to 700 K, at no pressure. r²SCAN relaxed the cells to zero pressure, though a cube keeps a shear stress of about 1 GPa, and aged them: it put a vacancy (neutral, and +2) or a proton at each O, or a hydride beside each metal atom, relaxed, undid that and relaxed again, and kept any form that was over 0.04 eV lower with no O–O or metal–metal bond. A wider search can still find lower ones. A sputtered or ALD film isn't made so, and its structure may differ.", "known_errors": "An initial-state shift can have the wrong sign beside a defect: in our first 450 or so defects, r²SCAN's hole added 0.4 to 1.0 eV at a hydroxyl, and took 0.3 to 1.0 eV from a metal with trapped electrons, 0.2 ± 0.1 from a hydride's metal and 0.1 ± 0.2 from an O beside a vacancy. Beside a charged defect that was alone, with no free carriers, the shifts would be roughly 0.2 eV higher for each positive charge and lower for each negative one, which can be 100% of them, and that isn't added. The few drawn atoms leave the zero of the shifts with a hole unsure by about 0.04 eV, or 8% of a shift of 0.5 eV. In five defects' cells, a cutoff of 600 eV or four k-points moved r²SCAN's shifts by at most 0.01 eV, or 2% of their mean size. Between gases, such shifts were within about 5% of those of PySCF with all electrons, though each metal had only two or three gases. No larger cell was tried, and no second code has repeated a film.", "lab_check": "Against hydroxyls' measured O 1s shifts in eight crystalline hydroxides and oxyhydroxides, r²SCAN's were 14% (0.16 eV) off on average, mostly too small, which passes our bar of 25%. LAK's and HSE06's were 12% off. In amorphous InGaZnO₄, ZnGa₂O₄ and ZnAl₂O₄, seven separations of O 1s from a metal's line, less the same in that metal's own oxide, were 92% (0.23 eV) off in r²SCAN, which misses that bar, though the sources themselves scatter by 0.1 to 0.3 eV. The shifts of metal–metal bonds in GaSe and InSe had the right sign and were 33% too small, but are too few for a test. No shift at a vacancy or a hydride was checked.", "series": "XPS shifts: added H atoms in amorphous InGaZnO₄ (cooled at 270 K/ps)", "cell": {"name": "cell 2, site 153", "atoms_with_no_defect": "In24 Ga24 Zn24 O96", "side_Å": 13.05, "film's_density_g/cm³": 5.75}, "charge": "−1", "hydrogen_is": "a hydroxyl", "atoms_within_4_Å_of_the_defect_or_described_below,_by_their_numbers_in_this_cell,_xyz_in_Å": "H 168: 0.00 0.00 0.00; O 73: -0.87 0.18 -0.45; O 154: 1.30 -0.55 0.80; Zn 65: -0.91 1.91 -1.42; Ga 36: 0.36 -1.62 1.98; Zn 57: -1.41 -1.29 -1.74; Ga 24: 2.16 0.98 1.43; In 23: -2.64 0.01 1.02; In 6: 1.54 -2.31 -0.72; O 158: -1.32 -0.93 2.39; O 101: 0.18 -3.02 0.83; O 162: 0.01 1.12 -2.96; O 103: 1.06 2.31 1.93; O 147: 0.22 -2.12 -2.38; Zn 54: -0.72 2.79 1.48; Zn 70: 1.06 -0.48 -3.14; O 78: 3.27 1.14 0.00; O 161: 2.66 -0.93 -2.11; O 129: -2.36 1.97 1.75; O 153: -0.50 3.53 -0.43; O 139: -2.79 1.95 -2.10; Zn 56: -3.31 -2.41 -0.32", "about_this_form": ["In r²SCAN this form's highest filled level lies over the conduction edge or within 0.3 eV of it, so in a larger cell the band may take its electrons.", "Its H is bonded as at charge +1, and metals nearby trap the two further electrons. Except in Ga-rich films with no In, such forms nearly always lie over their site's form at +1 in HSE06, even with the Fermi level at the conduction edge."], "atoms": [{"line": "O 1s of atom 73", "is": "a hydroxyl's O", "neighbours_(and_how_many_O_each_metal_has)": "Zn at 1.98 Å (4 O), Zn at 2.03 Å (4 O), In at 2.31 Å (4 O); H at 1.000 Å", "from_the_defect_Å": 1.0, "in_the_perfect_film": "Zn at 1.94 Å (5 O), Zn at 1.99 Å (4 O), In at 2.11 Å (6 O), In at 2.59 Å (6 O)", "moved_from_there_Å": 1.15, "initial-state_shift_in_r²SCAN_eV": 0.55, "of_which_the_change_from_the_perfect_film_eV": 0.83, "shift_with_the_hole_eV": {"r²SCAN": 0.79, "LAK": 0.85, "HSE06": 0.71}}, {"line": "In 3d of atom 23", "is": "a metal with a share of the trapped electrons", "neighbours": "O at 2.10, 2.13, 2.31 and 2.34 Å; nearest metal Zn at 2.85 Å", "from_the_defect_Å": 2.83, "in_the_perfect_film": "O at 2.08, 2.11, 2.16, 2.25, 2.30 and 2.35 Å; nearest metal Zn at 2.98 Å", "moved_from_there_Å": 0.89, "s_electrons_gained_in_r²SCAN": 0.16, "initial-state_shift_in_r²SCAN_eV": 0.02, "of_which_the_change_from_the_perfect_film_eV": 0.15, "shift_with_the_hole_eV": {"r²SCAN": -0.76, "LAK": -0.76, "HSE06": -0.9}}, {"line": "Zn 2p of atom 56", "is": "a metal with a share of the trapped electrons", "neighbours": "O at 1.93, 1.95 and 2.01 Å; nearest metal Zn at 2.62 Å", "from_the_defect_Å": 4.1, "in_the_perfect_film": "O at 1.89, 1.92, 2.03 and 2.14 Å; nearest metal Zn at 2.71 Å", "moved_from_there_Å": 1.11, "s_electrons_gained_in_r²SCAN": 0.05, "initial-state_shift_in_r²SCAN_eV": 0.44, "of_which_the_change_from_the_perfect_film_eV": 0.23, "shift_with_the_hole_eV": {"r²SCAN": -0.38, "LAK": -0.46, "HSE06": -0.48}}], "other_atoms_within_4_Å": {"columns": "the atom (and its neighbours), its distance from the defect in Å, its initial-state shift in r²SCAN, and the change in that from the perfect film, in eV", "rows": ["O 154 (InGa2) 1.62 0.17 0.25", "Zn 65 (4 O) 2.55 0.02 0.12", "Ga 36 (4 O) 2.58 -0.42 0.07", "Zn 57 (4 O, was 5 O) 2.58 0.10 0.45", "Ga 24 (4 O) 2.77 -0.21 0.02", "In 6 (6 O) 2.86 -0.05 0.00", "O 158 (In2Ga) 2.89 -0.20 0.00", "O 101 (InGaZn, was InGaZn2) 3.13 -0.24 -0.18", "O 162 (Zn4) 3.16 -0.26 0.01", "O 103 (InGaZn) 3.19 -0.35 -0.04", "O 147 (In2Zn2) 3.20 -0.16 0.10", "Zn 54 (4 O) 3.24 -0.25 -0.13", "Zn 70 (4 O) 3.35 -0.23 0.20", "O 78 (InGaZn) 3.46 -0.21 0.04", "O 161 (In2Zn2) 3.52 -0.13 0.11", "O 129 (InZn2) 3.54 -0.42 0.11", "O 153 (InGaZn2) 3.59 0.39 0.20", "O 139 (InGaZn2) 4.00 0.15 0.26"]}, "initial-state_shifts_in_r²SCAN_of_the_cell's_95_O_other_than_a_hydroxyl's": {"mean_change_from_the_perfect_film_of_the_11_within_4_Å_eV": 0.08, "greatest_eV": {"here": 0.89, "at_the_same_sites_in_the_perfect_film": 0.89}, "number_over_+0.8_eV": {"here": 2, "at_the_same_sites_in_the_perfect_film": 3}}, "rough_addition_to_the_shifts_beside_the_defect_if_it_were_alone,_with_no_background_or_free_carriers,_as_a_point_charge_in_the_film's_calculated_static_permittivity_eV": -0.21, "mean_seconds_for_one_hole_on_16_vCPUs,_with_the_last_two_starting_from_r²SCAN's_orbitals": {"the start in PBEsol": 198, "r²SCAN": 320, "LAK": 390, "HSE06": 2100}, "run_times": ["r²SCAN ground state, with core levels and field gradients, in VASP, 2 runs (168 to 169 atoms): 799 to 808 s each on 16 vCPUs (AMD EPYC).", "single points with a core hole in r²SCAN, then LAK, then HSE06, in VASP, 3 runs (169 atoms): 2,796 to 3,208 s each on 16 vCPUs (AMD EPYC, Intel Xeon).", "LAK ground state, with core levels and field gradients, in VASP (169 atoms): 618 s on 16 vCPUs (Intel Xeon).", "HSE06 ground state, with core levels and field gradients, in VASP (169 atoms): 3,680 s on 16 vCPUs (AMD EPYC)."]}